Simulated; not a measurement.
{"formula": "Sc2Ni", "space_group": "Fd-3m", "property": "magnetic ground state among collinear orders", "method": {"name": "r²SCAN", "program": "dft", "known_error": "On metals of V to Ni other than oxides and halides in our tests, it told rightly whether a magnet has a net moment or is an antiferromagnet in 82 of 96, made strong magnets' net moments 14% too large on average, and gave moments to 13 of 22 that have no magnetic order. Its competing phases and elements may have used one too. Put on one zero, their energies agreed within 0.13 meV per atom in nine of ten, but about one magnetic run in fifty ended in another state."}, "notes": ["A real form can lie above another if it is made at high pressure or temperature. DFT can also misrank two forms, as r²SCAN puts rutile above anatase, and hcp Co above bcc."], "caution": "Some of these results are doubtful; see the notes after them.", "values": {"magnetic_order": "none", "kind_of_order_is_decided_in_this_method": true, "net_moment_μB_per_formula_unit": 0.0}, "structure": {"origin_choice": 2, "cell": {"a": 12.063}, "sites": [["Sc", "16c", 0, 0, 0], ["Sc", "48f", 0.4389, 0.125, 0.125], ["Ni", "32e", 0.2097, 0.2097, 0.2097]], "relaxed_in": "r²SCAN", "starting_structure": "a calculated one from the Materials Project"}, "ground_state": {"method": "r²SCAN", "program": "dft", "energy_above_hull_meV_per_atom": 16}, "notes_on_the_results": {"notes": ["The crystal lies 16 meV per atom above another structure of this formula, one built by analogy with a form of Sc₂Pt, in space group Pnma.", "No lower state came from starting with parallel or opposed spins."]}}